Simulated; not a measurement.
{"step": "Mo(HN(CH3)2)(N(CH3)2)N* → Mo(N(CH3)2)N* + HN(CH3)2*", "face": "β-Mo₂N(001)", "about": "Part of a network of reactions for the thermal atomic layer deposition of Mo2N on itself. The slab was cut from the crystal at rev-vdW-DF2's lattice (a = 4.244, c = 7.987 Å), and is 10.3 Å thick, with its lowest 67% of atoms held and Mo and N outermost. In rev-vdW-DF2 it had the lowest surface energy of 12 endings with the film's own formula, of 8 low-index faces that aren't polar, each in its smallest cell. In rev-vdW-DF2's tests of this slab with Cl, CO and an adatom, a finer k-mesh than the energies' moved an energy of adsorption by up to 0.03 eV (1.3%), a wider cell (where the site was the same) by 0.01 eV (0.4%), and more held layers by 0.01 eV (0.6%), where the percentages are of those energies' mean size. In rev-vdW-DF2 3.5% of the bulk crystal's phonon modes are imaginary, down to 125i cm⁻¹, so it may distort, though this slab didn't. By that functional's static energies this ending would take up more N wherever the film is stable, so a lone fragment here binds to a face that would probably be partly covered. Vibrations are taken on a rigid slab, so by the reduced mass the stretch of a bond to one of its N, other than H's, can be a quarter or more too low. The film is taken to be this form of the crystal, though it may grow in another, or be amorphous.", "method": "Plane-wave PAW DFT in our DFT code. rev-vdW-DF2 made the structures and vibrations, from starts that learned potentials proposed, and r²SCAN+rVV10, optB88-vdW and RPBE are single points on those structures. optB88-vdW is close kin to rev-vdW-DF2, so their agreement shows little, and RPBE has no dispersion, so it binds large fragments too weakly. A star marks what is adsorbed. Each fragment is alone in its cell on a clean face, where a film that grows is crowded and rough. Energies are electronic, with no zero-point energy unless they say so. The slab is Mo72N36, with its lowest 72 atoms held, in a cell of 1.08 nm² by 30 Å, with a dipole correction. Its k-mesh is 2×2 shifted for structures and 3×3 shifted for energies, which are extrapolated from a Gaussian smearing of 0.2 eV. Each energy had a search for lower electronic states. rev-vdW-DF2's also tested for a magnet, and the other methods have spin only where it found one. Wavenumbers are with the slab held still, so by the reduced mass the stretch of a bond to one of its atoms is too low, by up to about half where that atom is much the lighter. Reactants and products are each at their lowest found, and apart, from runs that aren't among those timed here. Atoms count as bonded within 1.22 times the sum of their covalent radii plus 0.1 Å, and hollows of different stacking aren't told apart.", "search": "The learned potential PET-MAD began 18 scans and 40 guesses with the bonds half made, and refined the lowest, which it also tried at 24 other places. Another learned potential climbed from 32 copies of the lowest tops. DFT tried 4 of the lowest paths, and a lower one may exist. Moves between sites and conformers are taken to be faster than the step. One calculator jumped between all these structures, which is the likely cause of any warning on its trajectory's energy.", "known_errors": ["Against 15 barriers of small molecules on Ru, Rh, Ir and NiAl, derived from measurements (three are those of functionals that match molecular beams, one of them RPBE), the mean absolute error was 0.41 eV (46% of the mean size) in rev-vdW-DF2, 0.50 (55%) in r²SCAN+rVV10, 0.35 (39%) in optB88-vdW and 0.16 (18%) in RPBE. On average rev-vdW-DF2 put the 7 from the gas 0.56 eV (77%) too low, the 5 splittings on the surface 0.29 eV (31%) too low and the 3 recombinations 0.28 eV (22%) too high. In rev-vdW-DF2, 29 differences between them of over 0.2 eV (0.87 on average) were 58% off, and 86% had the right sign. So rev-vdW-DF2 missed our pass mark (0.2 eV and 25%, with differences under 50% off and 85% right in sign). RPBE met it. Trends between faces are barely tested. No measured case had a halogen, a precursor or a large ligand, or was on Mo or a silicide.", "In all 26 whole reactions that were checked against tabulated enthalpies (of metal halides, carbonyls and RuO₄), all four methods put the way from the gaseous precursor to the film too far uphill, by a mean 1.6 to 1.9 eV a molecule (47% to 57% of the mean size). Their spread doesn't show this error, and how it's shared among the steps is unknown.", "A random 162 steps were searched again on PET-MAD alone, about three times as hard and from another seed. In rev-vdW-DF2 its top was over 0.1 eV lower (about 14% of a typical barrier) in 24, and that much higher in 11. Only 10 of the lower ones were converged saddles that lead to the products, and those were at most 0.5 eV lower.", "As a test of the program alone, VASP made r²SCAN+rVV10 single points on the same structures for 1099 steps of smaller fragments without spin. Its barriers differed from our DFT code's by a mean 0.004 eV (0.6% of their mean size), and by at most 0.03."], "outcome": "The top is a saddle that was converged on DFT's forces, with a negative curvature along its mode. DFT relaxations from its two sides gave the structures before and after it. Those could stop at 0.05 eV/Å, so either may be a shelf and no true minimum.", "top_above_the_reactants_eV": {"rev-vdW-DF2": 1.07, "r²SCAN+rVV10": 1.06, "optB88-vdW": 1.05, "RPBE": 0.98, "range": "0.09 eV, 9% of their mean size (0.02 eV without RPBE)"}, "reaction_energy_eV": {"rev-vdW-DF2": -0.12, "r²SCAN+rVV10": -0.09, "optB88-vdW": -0.12, "RPBE": -0.13, "range": "0.04 eV, 35% of their mean size (0.03 eV without RPBE)", "signs": "agree"}, "rates": {"about": "By transition-state theory, at kT/h over the highest in free energy of the top and the two sides, with no tunnelling, diffusion or count of equivalent paths. Where two fragments meet, a constant is per site, and is to be multiplied by both coverages. The adsorbate's atoms vibrate harmonically on a rigid slab, with imaginary modes and those under 50 cm⁻¹ raised to that, which understates the entropy of what is loosely bound.", "°C": [200, 300, 400], "forward": {"rev-vdW-DF2_zero_point_change_to_the_top_eV": -0.08, "rev-vdW-DF2_prefactor_over_the_top_at_300_°C_per_s": "2.1e+13", "log10_rate_constant_per_s": {"rev-vdW-DF2": [2.8, 4.7, 6.0], "r²SCAN+rVV10": [2.9, 4.8, 6.1], "optB88-vdW": [2.9, 4.8, 6.1], "RPBE": [3.7, 5.4, 6.7], "range": [0.9, 0.7, 0.7], "range_without_RPBE": [0.1, 0.1, 0.1]}}, "backward": {"rev-vdW-DF2_zero_point_change_to_the_top_eV": -0.07, "rev-vdW-DF2_prefactor_over_the_top_at_300_°C_per_s": "1.1e+13", "log10_rate_constant_per_s": {"rev-vdW-DF2": [1.1, 3.2, 4.7], "r²SCAN+rVV10": [1.5, 3.6, 5.0], "optB88-vdW": [1.2, 3.3, 4.8], "RPBE": [1.9, 3.9, 5.3], "range": [0.8, 0.7, 0.6], "range_without_RPBE": [0.4, 0.4, 0.3]}}}, "in_rev-vdW-DF2": {"apart": {"Mo(HN(CH3)2)(N(CH3)2)N*": "Mo to 4 Mo; N to 1 Mo; N to 2 Mo", "Mo(N(CH3)2)N*": "Mo to 4 Mo; N to 1 Mo (×2)", "HN(CH3)2*": "N to 1 Mo"}, "along_the_path": {"before": {"eV_against_the_top_on_the_structures_mesh": -1.06, "parting_Mo1–N6_Å": 2.26, "bonded": "Mo to 4 Mo; N to 1 Mo; N to 2 Mo"}, "top": {"eV_against_the_top_on_the_structures_mesh": 0.0, "parting_Mo1–N6_Å": 3.22, "bonded": "Mo to 4 Mo; N to 1 Mo; N to 2 Mo"}, "after": {"eV_against_the_top_on_the_structures_mesh": -0.9, "parting_Mo1–N6_Å": 4.12, "bonded": "Mo to 4 Mo; N to 1 Mo (×2); N to 2 Mo"}}, "at_the_top": {"bonds_to_the_slab_Å": {"Mo1–Mo(s)": [2.46, 2.58, 3.04, 3.15], "N16–Mo(s)": [2.21], "N21–Mo(s)": [2.1, 2.15]}, "own_bonds_Å": {"C2–N6": 1.46, "N6–C8": 1.45, "Mo1–N16": 2.16, "C12–N16": 1.46, "N16–C17": 1.47, "Mo1–N21": 1.8}, "bader_charge_e": -0.71, "bader_charges_e": {"Mo1": 1.03, "C2": 0.32, "N6": -0.98, "C8": 0.28, "C12": 0.3, "N16": -1.1, "C17": 0.31, "N21": -1.17}, "work_function_eV": {"clean": 4.15, "with_it": 3.07}, "d_band_centre_of_the_bonded_atoms_when_clean_eV": -0.3, "largest_move_of_a_slab_atom_Å": 0.21, "wavenumbers_cm-1": "91i 53 59 73 99 113 114 136 146 167 188 192 235 266 268 280 291 307 327 384 418 430 496 723 770 909 919 996 1015 1053 1060 1110 1111 1131 1133 1193 1221 1356 1362 1399 1404 1406 1413 1420 1428 1435 1438 1443 1454 1457 2750 2822 2836 2845 2854 2867 2881 2886 2892 2936 3000 3019 3410", "structure_Å": "Mo1 0.00 0.00 1.53; C2 -2.70 -2.79 3.35; H3 -3.18 -2.70 4.34; H4 -3.29 -2.19 2.63; H5 -2.76 -3.84 3.02; N6 -1.32 -2.33 3.32; H7 -0.72 -2.97 3.85; C8 -1.17 -0.97 3.79; H9 -1.71 -0.30 3.08; H10 -0.10 -0.70 3.86; H11 -1.61 -0.75 4.79; C12 1.83 -2.48 2.47; H13 1.62 -2.54 3.56; H14 1.07 -3.10 1.96; H15 2.84 -2.92 2.31; N16 1.80 -1.09 2.00; C17 2.77 -0.32 2.78; H18 2.75 0.74 2.49; H19 2.55 -0.39 3.87; H20 3.80 -0.70 2.63; N21 0.05 1.80 1.36; Mo(s) 1.46 2.18 -0.21; Mo(s) -1.43 -0.75 -0.32; Mo(s) 1.75 -0.80 -0.19; Mo(s) -1.33 2.12 -0.19"}}, "run_times": ["a search for a fragment's poses with the learned potential PET-MAD (129 atoms): 1,232 s on 16 vCPUs (AMD EPYC).", "a search for a step's saddles with the learned potential PET-MAD (129 atoms): 2,646 s on 16 vCPUs (AMD EPYC).", "rev-vdW-DF2 search for a saddle and its ends in our DFT code, with the learned potential PET-MAD choosing the steps, 2 runs (129 atoms): 1,258 to 2,668 s each on 16 vCPUs (AMD EPYC).", "rev-vdW-DF2 relaxation of a slab in our DFT code (108 atoms): 56 s on 16 vCPUs (AMD EPYC).", "rev-vdW-DF2 single point on a slab in our DFT code, with a search for lower electronic states, 3 runs (108 to 129 atoms): 44 to 1,974 s each on 16 vCPUs (AMD EPYC, Intel Xeon).", "r²SCAN+rVV10 single point on a slab in our DFT code, with a search for lower electronic states, 2 runs (108 to 129 atoms): 206 to 949 s each on 16 vCPUs (AMD EPYC, Intel Xeon).", "optB88-vdW single point on a slab in our DFT code, with a search for lower electronic states, 2 runs (108 to 129 atoms): 89 to 107 s each on 16 vCPUs (AMD EPYC, Intel Xeon).", "RPBE single point on a slab in our DFT code, with a search for lower electronic states, 2 runs (108 to 129 atoms): 61 to 164 s each on 16 vCPUs (AMD EPYC, Intel Xeon).", "searches for saddles and their ends with a learned potential, and not DFT (129 atoms): 41 s on one shared H100.", "rev-vdW-DF2 force constants of an adsorbate by finite differences in our DFT code, 4 runs (129 atoms): 892 to 1,576 s each on 16 vCPUs (AMD EPYC, Intel Xeon)."]}